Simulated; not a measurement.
{"formula": "CaZnFe(AsO4)2(O2)", "space_group": "P-1", "property": "orbital make-up of the electronic states", "method": {"name": "r²SCAN+U (U = 2.5 eV on Fe), with Löwdin's projections of the states", "program": "our DFT code", "known_error": "In our tests on eleven compounds of Cr to Ni, VASP's U, which acts on other orbitals than our DFT code's, gave the d states 1 to 9 points more of the valence edge, in one made the lowest empty state another band's, and moved the d states' centre up by up to 0.4 eV and the anion's p down by up to 0.6 in the five where those were compared, while another choice of orbitals often changes a share by 10 to 60% of itself."}, "notes": ["Our DFT code projects the states on free atoms' orbitals, made orthogonal by Löwdin's method, and our own script averages over energy, so counts and shares are approximate.", "The remaining notes are on the crystal's structure and ground state.", "In our tests on oxides, the gap in r²SCAN with a U missed measured ones by 0.5 eV on average, and was about as often too wide as too narrow.", "r²SCAN+U can choose the wrong magnetic order, or give one to a crystal that really has none."], "structure": {"cell": {"a": 5.202, "b": 5.258, "c": 7.41, "alpha": 73.66, "beta": 73.82, "gamma": 76.55}, "sites": [["Ca", "1a", 0, 0, 0], ["Zn", "1g", 0, 0.5, 0.5], ["Fe", "1f", 0.5, 0, 0.5], ["As", "2i", 0.4374, 0.4203, 0.7889], ["O", "2i", 0.0841, 0.0845, 0.4536], ["O", "2i", 0.2214, 0.665, 0.2491], ["O", "2i", 0.277, 0.2735, 1.0037], ["O", "2i", 0.3375, 0.3105, 0.6211], ["O", "2i", 0.3474, 0.7618, 0.7443]], "relaxed_in": "r²SCAN+U (U = 2.5 eV on Fe)", "starting_structure": "a calculated one from the Alexandria database"}, "values": {"filled_shells": null, "shares_of_the_band_edges_percent": null}, "ground_state": {"method": "r²SCAN+U", "program": "our DFT code", "energy_above_hull_meV_per_atom": 88, "magnetic_order": "antiferromagnetic"}, "notes_on_the_results": {"notes": ["A run for this analysis departs from the ground state's: a moment differs by 0.35 μB and the gap between the same k-points is 0.41 eV in place of 0.94. So one of the two isn't converged, or they are in different states. For that reason its figures, which follow, don't count as the crystal's values. Filled states per atom, of the shells that this analysis covers, with their centre, and in brackets their mean energies around the 10% and the 90% mark: Zn 3d, 9.9 electrons at −4.94 eV (−6.16 to −3.18); Fe 3d, 5.6 electrons at −6.40 eV (−7.95 to −2.55); As 4s, 0.5 electrons at −9.00 eV (−9.43 to −6.42); As 4p, 1.2 electrons at −5.13 eV (−6.88 to −2.72); O 2p, 4.8 electrons at −3.31 eV (−7.15 to −0.97). Energies are from the valence-band top, and states are counted down to −12 eV, or −17 for Zn 3d and As 4s. A shell may have gaps between its marks, and a little weight in a distant band can pull either one far out. The U lowers the filled states of the shell that it acts on and raises the empty ones, so these figures depend on its size.", "A run for this analysis departs from the ground state's: a moment differs by 0.35 μB and the gap between the same k-points is 0.41 eV in place of 0.94. So one of the two isn't converged, or they are in different states. For that reason its figures, which follow, don't count as the crystal's values. States within 0.3 eV of the valence-band top: 94% O 2p, 2% Fe 3d and 1% Zn 3d. The highest filled state itself is 97% O 2p. States within 0.3 eV of the conduction-band bottom: 92% O 2p and 5% Fe 3d. The lowest empty state itself is 92% O 2p and 5% Fe 3d. The analysis covers only Ca 3d, Zn 3d, Fe 3d, As 4s, As 4p and O 2p, so any other shell, such as the s of Ca, Zn and Fe, counts among the other orbitals, however large its part. The U lowers the filled states of the shell that it acts on and raises the empty ones, so these figures depend on its size."]}, "run_times": {"this_property": ["Our DFT code, r²SCAN+U single point with density of states, 4 runs (30 atoms, 528-point k-mesh for the density of states, spin-polarised): from 3.0 min (96 k-points) to 4.6 min (240 k-points) on 16 vCPUs (AMD EPYC), summing to 16 min.", "Of these, the runs added for the analysis of the shells (methods run: r²SCAN+U) used 2.4 vCPU-hours.", "Of these, the runs added for the analysis of the band edges (methods run: r²SCAN+U) used 2.0 vCPU-hours.", "A calculation may also rest on runs that weren't added for it."]}}